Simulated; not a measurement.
{"formula": "CaBe2As2", "space_group": "P-3m1", "property": "band gap", "method": {"name": "HSE06, without phonons or spin–orbit coupling, but for the values that name the coupling", "program": "dft", "known_error": "In our tests on 150 semiconductors to which it gave 1 to 4 eV, HSE06 missed the measured gap by 0.3 eV on average, and was up to about 1 eV too narrow in ionic ones."}, "notes": ["The change that spin–orbit coupling makes to the gap is from HSE06 made self-consistent with it.", "In our tests on 16 gaps under 4 eV, HSE06 with the coupling was 0.2 eV narrower than measured on average, and it can be 1 eV narrower in an ionic crystal."], "structure": {"cell": {"a": 3.873, "c": 6.788}, "sites": [["Ca", "1a", 0, 0, 0], ["Be", "2d", "1/3", "2/3", 0.3766], ["As", "2d", "1/3", "2/3", 0.7193]], "relaxed_in": "r²SCAN", "starting_structure": "a calculated one from the Materials Project"}, "values": {"band_gap_eV": 1.26, "gap_type": "indirect", "valence_top_at": "Γ", "conduction_bottom_at": "M", "least_direct_gap_eV": 2.09, "least_direct_gap_at": "Γ", "band_gap_with_spin_orbit_eV": 1.14, "least_direct_gap_with_spin_orbit_eV": 1.98}, "ground_state": {"method": "r²SCAN", "program": "dft", "energy_above_hull_meV_per_atom": 0, "band_gap_eV": 0.97, "magnetic_order": "none"}, "run_times": {"this_property": ["HSE06 single point with band energies (5 atoms, 196 k-points, bands at 2 k-points): 12 s on 16 vCPUs (AMD EPYC).", "r²SCAN+SOC single point with band energies (5 atoms, 196 k-points, with a search for the band edges over many further k-points): 4 s on 16 vCPUs (AMD EPYC).", "HSE06+SOC single point with band energies (5 atoms, 196 k-points, bands at 1 k-point): 65 s on 16 vCPUs (AMD EPYC).", "Together these used 22 vCPU-minutes."]}}